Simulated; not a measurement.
{"formula": "Li3PdF6", "space_group": "R-3", "property": "refractive index and optical absorption", "method": {"name": "r²SCAN by independent particles, moved to HSE06's gap, without excitons, local fields, phonons or spin–orbit coupling", "program": "dft", "known_error": "We have no test on magnets, and in our tests on 54 other crystals with direct gaps over 1.2 eV, it missed the refractive index measured below the gap by 3% on average."}, "notes": ["The onsets share the error of HSE06's gap. In our one test on a magnet of a 4d or 5d metal HSE06's gap was about 2 eV wider than the measured one, and in 44 magnetic insulators of 3d metals it missed by 0.7 eV on average.", "Coordinates of k are in the reciprocal axes of the conventional cell.", "The remaining notes are on the crystal's structure and ground state.", "r²SCAN can choose the wrong magnetic order, or give one to a crystal that really has none."], "caution": "Some of these results are doubtful; see the notes after them.", "values": {"refractive_index_at_long_wavelengths": 1.61, "electronic_permittivity": 2.6, "refractive_index_at_589_nm": 1.84, "refractive_index_at_589_nm_by_polarisation": {"across c": 1.88, "along c": 1.75}, "birefringence_at_long_wavelengths": 0.001, "birefringence_at_589_nm": 0.134, "abbe_number": null, "onset_of_direct_absorption_at_1_per_μm_eV": 2.17, "onset_above_band_gap_eV": 0.02, "onset_of_direct_absorption_at_10_per_μm_eV": 2.22, "direct_absorption_at_589_nm_per_μm": 0, "efficiency_of_an_ideal_solar_cell_0.5_μm_thick_by_direct_absorption_percent": 7.8}, "structure": {"cell": {"a": 8.536, "c": 10.57}, "sites": [["Li", "18f", 0.0154, 0.2349, 0.21], ["Pd", "3a", 0, 0, 0], ["Pd", "3b", 0, 0, 0.5], ["F", "18f", 0.0099, 0.1922, 0.8634], ["F", "18f", 0.0262, 0.1938, 0.3942]], "relaxed_in": "r²SCAN", "starting_structure": "a calculated one from the Alexandria database"}, "ground_state": {"method": "r²SCAN", "program": "dft", "energy_above_hull_meV_per_atom": 55, "magnetic_order": "ferromagnetic", "kind_of_order_is_decided_in_this_method": false}, "notes_on_the_results": {"notes": ["Every transition is moved up by 1.55 eV, which makes the least direct gap 2.17 eV, as in HSE06. The band gap in HSE06 is 2.15 eV, and without a phonon or the flip of a spin nothing is absorbed between the two.", "The transition across r²SCAN's least direct gap, at the zone-boundary point k = (0.5, 0, 0.5), is weak: its Kane energy 2|p|²/m is 0.01 eV, as a mean over polarisations. No transition at that point up to 3.0 eV higher has a mean Kane energy of 1 eV. But absorption is strong just above that gap, so the transition across the least direct gap doesn't describe the edge.", "Up to 9 eV, the mean ε₂, smoothed by 0.1 eV, has peaks of 1.3 at 2.3 eV, 0.34 at 4.6 eV, 3.4 at 6.9 eV and 5.7 at 7.7 eV.", "The mean index doesn't rise from 656 nm to 486, where it is 1.70 and 1.46, so it has no Abbe number.", "Sunlight (AM1.5G) offers 11.5 mA/cm² above the band gap of 2.15 eV, of which a film 500 nm thick on a mirror, with no reflection at its front, absorbs 4.6. With only the radiative loss of a perfect absorber with that gap, a film's efficiency would be 7.8%. That is as uncertain as the absorption near the edge.", "The shift exceeds the gap that it corrects, so the strength of the absorption near the edge is uncertain. Where that absorption is strong, the index is uncertain too, even at long wavelengths. In a magnet one shift for all transitions is crude, and those within an ion's own shell, which colour many such crystals, are missing.", "The remaining notes are on the crystal's structure and ground state.", "The magnetic order is undecided, since the lowest states are too close to rank with confidence.", "Without a U, the gap in r²SCAN of a compound with moments on an open d shell can be several times too narrow."]}, "run_times": {"this_property": ["HSE06 single point (20 atoms, 32 k-points, spin-polarised): 22 s on 16 vCPUs (Intel Xeon).", "r²SCAN single point with independent-particle optics (20 atoms, 6×6×6 k-mesh, 133 bands, k·p interpolation between the k-points, spin-polarised): 44 s on 16 vCPUs (Intel Xeon).", "r²SCAN single point with independent-particle optics (20 atoms, 6×6×6 k-mesh, 1 k-point for the optics, 35 empty bands, spin-polarised): 26 s on 16 vCPUs (Intel Xeon).", "Together these used 25 vCPU-minutes."]}}